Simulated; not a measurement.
{"formula": "CaSb2O6", "space_group": "P-31m", "property": "point defect", "of": {"defect": "W on Sb's site"}, "method": {"name": "r²SCAN supercell at one k-point, searched from several starting structures in PBEsol, relaxed in VASP, given its energies by single points in our DFT code, corrected for its size, and set against HSE06's band edges", "program": "VASP 6.6.1 for the supercells' structures, with our DFT code for their energies, our DFT code for the band edges and the permittivity, and pydefect 0.10.1 for the correction", "known_error": "Twenty donors' levels were 0.15 eV from measured ones on average, but the seven deeper than 0.1 eV were 0.4 off and the worst 1.4; formation energies were 0.5 eV off for Schottky and Frenkel pairs, nearly all in halides, and a like calculation of neutral oxygen vacancies was 0.8 eV off. All those tests but the oxygen vacancies' had VASP's energies for the supercells, and not our DFT code's. The cells weren't relaxed again in our DFT code, which would usually change the energies only slightly. A capture's relaxation and emission peak are more sensitive to that."}, "notes": ["Charges from +1 to −1 were calculated, in a supercell of 72 atoms whose images lie 10.1 Å apart. There, at one mean-value k-point, away from Γ, VASP relaxed eleven defect structures with PBEsol, and then, with r²SCAN, the best at each charge that the defect held. A relaxation stops, often at its first step in the second functional, once it is predicted to gain under 4 meV more in the first or 8 meV in the second, and that gain is counted. One that runs out of steps may have up to 50 meV left. The size correction (after Kumagai and Oba) uses a static permittivity of 7.1 to 9.8 by axis.", "Where W has a partly filled d or f shell, its levels are less sure, since r²SCAN misplaces such a shell.", "Spin–orbit coupling is left out, though it is strong in the 5d shell of W, so any level or spin that involves that shell is less sure.", "The remaining notes are on the crystal's structure and ground state.", "The gap in r²SCAN is typically 20 to 30% too narrow, by our tests."], "caution": "Some of these results are doubtful; see the notes after them.", "structure": {"cell": {"a": 5.257, "c": 5.032}, "sites": [["Ca", "1a", 0, 0, 0], ["Sb", "2d", "1/3", "2/3", 0.5], ["O", "6k", 0.3682, 0, 0.2832]], "relaxed_in": "r²SCAN", "starting_structure": "a measured one from the Crystallography Open Database"}, "values": {"host_band_gap_eV": 4.78, "stable_charges": [1, 0], "transition_levels": [{"charges": "+1/0", "above_valence_band_eV": 3.84, "below_conduction_band_eV": 0.94}], "formation_energy_with_fermi_level_at_valence_band_top_eV": {"+1": -2.17, "0": 1.67, "-1": 6.54}, "formation_energy_with_fermi_level_in_mid_gap_eV": 0.23, "growth_for_these_energies": {"favours_the_defect": "most", "chemical_potentials_from_elements_at_0_K_eV": {"W": -4.34, "Sb": -1.22}, "in_equilibrium_with": ["solid SbO₂ from the Materials Project", "solid CaWO₄ from the Materials Project"]}, "unpaired_electrons": {"+1": 0, "0": 1}, "capture_of_a_carrier": {"charge_before": 0, "captures": "hole", "zero_phonon_line_eV": 3.84, "relaxation_energy_eV": 0.81, "mean_phonon_energy_meV": 82, "huang_rhys_factor": 9.9, "classical_barrier_to_nonradiative_capture_eV": 2.84, "emission_peak_if_radiative_eV": 3.03, "emission_width_at_300_K_eV": 0.63}}, "ground_state": {"method": "r²SCAN", "program": "our DFT code", "energy_above_hull_meV_per_atom": 0, "magnetic_order": "none"}, "notes_on_the_results": {"notes": ["Aligned by the mean electrostatic potential, HSE06's valence-band top lies 0.86 eV below r²SCAN's, and its conduction-band bottom 0.32 eV above r²SCAN's, whose gap is 3.59 eV with the supercell's settings. These values leave out spin–orbit coupling, which hardly changes the ground state's gap. Unless it is said below, a deep level stays put while those edges move, so its depth changes by that edge's shift.", "The formation energies and levels are from single points in our DFT code with r²SCAN, at the same k-point, on the structures that VASP relaxed: the perfect cell's and the defect's at charges of +1, 0 and −1. The elements' energies are our DFT code's too, as the chemical potentials are. The structures, the spins, the orbitals that decide which states count and the relaxation that follows a capture are VASP's. So are r²SCAN's own gap and band edges above, and the energy by which the perfect crystal traps a carrier, which therefore compares only roughly with the energies here.", "No negative state was found to be stable in the gap (though the crossing (0/−1) lies only 0.09 eV inside the conduction band).", "At a charge of +1, it has 6 O at 1.93 Å, where Sb had 6 O at 1.99 Å. At a charge of 0, with one unpaired electron and 79% of the atoms' spin on one W, it has 6 O at 1.97 Å, where Sb had 6 O at 1.99 Å.", "At a charge of 0 the defect can capture a hole from the valence-band top, which frees 3.84 eV. The atoms then move, by 1.0 amu^½ Å in mass-weighted distance, and give 0.81 eV to phonons, so the emission peaks at 3.03 eV. Of that relaxation, 0.39 eV is the correction for the cell's size, mostly for the ions' polarisation beyond it. The motion and its forces are only those within the cell. By the forces that set off that motion, the phonons' mean energy is 82 meV, and so the Huang–Rhys factor is 9.9. That makes the band 0.60 eV wide at half its height in the cold, and 0.63 eV at 300 K. The two states' parabolas cross 2.8 eV up, which is the classical barrier to capture without light. Any error in HSE06's gap passes into these energies. Stiff modes rule the phonons' mean energy, so the Huang–Rhys factor is a lower bound. This isn't the light of a transition within W's own d or f shells, which wasn't calculated. The hole is taken from its band's edge, though by this method it first traps itself in this crystal, by 0.76 eV, which would lower the zero-phonon line by as much. In our tests in GaN, this method's emission peaks were 0.15 to 0.9 eV too low.", "O₂ is taken as no richer than at 1000 K and 1 bar, and all else is at 0 K. With the Fermi level less than 2.17 eV above the valence-band top its energy is below zero, so it would form until it had pushed the Fermi level back.", "Only the nearest neighbours are listed, so longer bonds may be left out. HSE06 often makes so wide a gap too narrow, by a few tenths of an eV or, in the widest, by over 2 eV, so levels may lie further from one edge or both than is given, and one just inside the true gap may be missed. The edges' error also passes into the formation energies of charged states, and of those with a shallow or localised carrier."]}, "run_times": {"this_property": ["Our DFT code, r²SCAN single point (9 atoms, 96 k-points): 4 s on 4 vCPUs (AMD EPYC).", "Our DFT code, HSE06 single point with band energies (9 atoms, 4×4×4 k-mesh, bands at 2 k-points): 21 s on 16 vCPUs (AMD EPYC).", "Our DFT code, r²SCAN single point with band energies (9 atoms, 150 k-points, bands at 4 k-points): 7 s on 4 vCPUs (AMD EPYC).", "Our DFT code, r²SCAN DFPT Γ-point phonons, permittivity and Born charges with their ground state (9 atoms, 96 k-points, further k-points of its own for the field's response): 13 s on 16 vCPUs (AMD EPYC).", "pydefect, finite-size charge corrections, 13 runs: 2 to 4 s each on 4 vCPUs (AMD EPYC), summing to 31 s.", "Our DFT code, r²SCAN single point, 4 runs (72 atoms, 1 k-point): from 26 s to 86 s (spin-polarised) on 4 vCPUs (Intel Xeon), summing to 3.4 min.", "Its runs, timed or not, include those on the perfect crystal, and any on an element, but not those behind its hull of competing phases."]}}